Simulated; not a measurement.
{"material": "amorphous In₃₆Al₂₆Ga₂₄Sn₁₄ oxide", "nominal_atomic_percent": {"Al": 10.12, "Ga": 9.34, "In": 14.01, "O": 61.09, "Sn": 5.45}, "how_its_cells_were_made": "The learned potential PET-MAD-S 1.6 cooled 6 melts of about 102 atoms (starting temperature 3300 to 3500 K) at 72 to 78 K/ps, with its pressure corrected to DFT's, to 45% of their starting temperature, and then to 300 K in a few ps. VASP, in r²SCAN+rVV10 without spin, then relaxed each glass's atoms and volume at 0 K. Springs kept the hot anions from pairing. So fast a quench leaves more disorder than a real glass has, and the composition may really crystallise or unmix.", "cell": "Number 5 of 6. One cell's values scatter about the glass's.", "atoms_in_the_cell": {"Al": 10, "Ga": 10, "In": 14, "O": 61, "Sn": 5}, "structure": {"method": "A learned potential's quench, last relaxed in r²SCAN+rVV10 by our DFT code.", "cubic_cell_side_angstrom": 10.709, "positions_angstrom": {"Al": [[8.29, 9.1, 4.41], [1.47, 7.25, 3.86], [4.98, 2.46, 4.41], [1.35, 3.73, 7.76], [10.51, 5.82, 1.69], [1.65, 4.9, 4.97], [10.28, 0.71, 3.02], [0.45, 9.59, 5.31], [7.7, 6.02, 3.0], [10.46, 1.13, 6.93]], "Ga": [[1.43, 10.57, 0.9], [5.95, 10.57, 9.21], [2.78, 1.28, 8.72], [0.32, 6.06, 9.35], [6.14, 3.69, 1.86], [8.99, 0.63, 9.73], [1.61, 3.07, 2.12], [6.99, 4.45, 9.79], [9.13, 3.09, 1.31], [5.59, 7.17, 9.12]], "In": [[3.81, 9.57, 6.84], [8.41, 7.85, 8.75], [3.59, 4.3, 10.28], [7.04, 0.74, 6.55], [5.43, 4.34, 6.75], [5.83, 8.21, 1.39], [9.04, 3.37, 8.12], [4.43, 5.86, 3.3], [2.3, 1.77, 5.27], [3.83, 9.71, 3.47], [8.57, 3.15, 4.79], [3.08, 6.51, 7.66], [9.78, 8.39, 1.12], [9.24, 6.28, 5.62]], "O": [[2.6, 3.11, 8.82], [2.16, 6.13, 9.64], [1.75, 3.44, 3.96], [6.95, 3.79, 8.02], [0.84, 1.43, 1.87], [7.85, 4.29, 1.98], [5.32, 0.06, 7.47], [9.56, 4.3, 6.34], [3.78, 7.87, 2.39], [8.63, 10.53, 3.4], [3.16, 10.47, 1.56], [1.99, 5.0, 6.71], [8.72, 1.15, 0.79], [2.28, 8.43, 7.72], [3.88, 1.07, 4.08], [9.64, 9.54, 9.73], [10.11, 1.58, 8.63], [5.88, 9.76, 2.86], [0.14, 4.11, 1.5], [9.85, 8.49, 4.96], [5.6, 3.8, 0.11], [6.62, 8.79, 9.11], [10.44, 7.44, 8.24], [7.93, 5.09, 4.46], [6.57, 2.28, 5.15], [4.35, 1.1, 9.64], [1.55, 0.24, 9.7], [4.49, 7.71, 10.5], [4.87, 7.69, 7.47], [2.74, 6.14, 4.36], [1.12, 6.95, 2.13], [3.28, 5.41, 1.32], [1.4, 8.63, 0.02], [0.44, 0.54, 4.65], [4.6, 5.33, 8.57], [7.48, 0.8, 8.73], [0.14, 10.1, 7.02], [1.84, 8.85, 4.51], [5.87, 10.51, 0.38], [0.09, 9.89, 2.04], [0.89, 2.46, 6.66], [8.92, 1.6, 6.24], [4.57, 8.74, 5.14], [5.33, 5.91, 5.39], [7.14, 6.29, 9.69], [4.99, 3.83, 3.26], [9.22, 6.68, 2.46], [0.34, 6.05, 4.61], [7.82, 8.94, 1.16], [8.56, 3.57, 10.22], [7.4, 7.6, 4.09], [6.14, 6.25, 2.15], [7.29, 9.53, 5.8], [7.77, 7.0, 6.92], [4.05, 3.11, 5.8], [6.02, 1.78, 2.08], [2.64, 0.56, 7.03], [3.12, 2.73, 1.05], [0.11, 4.39, 8.76], [9.4, 2.31, 3.07], [10.08, 6.51, 0.1]], "Sn": [[6.2, 7.71, 5.79], [0.77, 9.22, 8.79], [2.72, 7.24, 0.73], [4.42, 1.17, 0.92], [7.3, 0.1, 1.88]]}}, "density": {"method": "The volume that VASP's r²SCAN+rVV10 gave after the learned potential's quench.", "known_error": "It was 4% from the measured density (root mean square) in 45 oxide glasses and dense films.", "g_per_cm3": 5.6}, "thermal_conductivity": {"method": "Calculated by the harmonic theory of Allen and Feldman, in r²SCAN+rVV10 without spin, by our plane-wave PAW DFT code. That relaxed the cell's atoms again at its volume, to 0.003 eV/Å, and found its force constants by perturbation theory, at 500 eV and Γ. They were interpolated to 4×4×4 wavevectors, with the long-ranged forces of the Born charges. A mode's diffusivity sums its couplings to the others by the heat flux, and we gave that sum's delta function a Gaussian's standard deviation of 1.2 meV, which is four spacings of the lower half of the modes. The modes have Bose–Einstein statistics, and the structure is frozen at every temperature. Anharmonicity, the long free paths of sound waves, any electrons' heat and a film's interfaces are left out.", "known_error": "It usually reads low, and it failed its check on films. For about 55 bulk oxide glasses at room temperature, it gave a median 0.8 of the measured value, and 0.65 to 1.1 for eight in ten. About a quarter of those were measured as diffusivities, which we multiplied by our own heat capacities. For 19 oxide and nitride films the median was 0.8 too, but that range was 0.5 to 1.6, and it predicted the changes between one laboratory's films no better than assuming none. In–Zn and In–Ga–Zn oxides read 0.45 to 0.75, and no oxide of Hf or Zr could be checked. Other temperatures are nearly unchecked, and the cold values can be much lower still, as Si₃N₄'s was at 100 K.", "at_300_k_w_per_m_k": 0.834, "along_x_y_and_z_at_300_k_w_per_m_k": [0.86, 0.846, 0.796], "by_temperature_w_per_m_k": {"100 K": 0.439, "150 K": 0.593, "200 K": 0.701, "250 K": 0.778, "300 K": 0.834, "400 K": 0.904, "500 K": 0.944, "600 K": 0.968}}, "dielectric_response": {"method": "Perturbation theory in r²SCAN+rVV10 by our DFT code, on a shifted 2×2×2 mesh, with the ions' part from the harmonic modes at Γ. One soft mode can dominate that part in a cell.", "known_error": "These weren't themselves checked against measurements. In 356 oxide cells both constants were a median 2% above those of a method in VASP, whose static constant erred by about 25% against measured oxides. That one was 1.6 to 1.8 times too high for five of nine films with much La or Zr, and only 0.4 to 0.6 of the four highest measured constants, those of Nb₂O₅, SrTa₂O₆, LaLuO₃ and a bismuth borate.", "electronic_dielectric_constant": 3.77, "static_dielectric_constant": 11.9, "mean_born_charges_e": {"Al": 2.85, "Ga": 2.94, "In": 3.25, "O": -2.02, "Sn": 3.95}}, "run_times": ["r²SCAN+rVV10 relaxation, perturbation theory with a field and Allen–Feldman sums in our DFT code (100 atoms): 606 s on 16 vCPUs (AMD EPYC)."]}